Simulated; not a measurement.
{"formula": "Ba(AsF6)2", "space_group": "P-1", "property": "band gap under pressure", "method": {"name": "r²SCAN+rVV10, from cells of slightly less and more volume with the shape and atoms relaxed, at 0 K", "program": "dft", "known_error": "In our tests of r²SCAN on nine mostly stiff crystals without moments, the gap's dE/d ln V was on average 1.0 eV from the measured one and its dE/dP 7 meV per GPa, though a soft crystal's error per GPa can be many times that."}, "notes": ["Its molecules, chains or layers are only weakly bound to one another, so the modulus, and any slope per GPa, is rough.", "The remaining notes are on the crystal's structure and ground state.", "The gap of a halide in r²SCAN+rVV10 is typically 25 to 35% too narrow, by our tests."], "caution": "Some of these results are doubtful; see the notes after them.", "values": {"gap_slope_with_pressure_meV_per_GPa": 26.1, "gap_slope_with_log_volume_eV": -0.64, "least_direct_gap_slope_with_log_volume_eV": -0.64, "hydrostatic_bulk_modulus_GPa": 24.6}, "structure": {"cell": {"a": 4.813, "b": 4.819, "c": 8.67, "alpha": 101.64, "beta": 92.55, "gamma": 96.72}, "sites": [["Ba", "1a", 0, 0, 0], ["As", "2i", 0.3964, 0.3121, 0.7236], ["F", "2i", 0.1362, 0.4622, 0.8466], ["F", "2i", 0.178, 0.9894, 0.6974], ["F", "2i", 0.2463, 0.4035, 0.5648], ["F", "2i", 0.34, 0.8387, 0.3708], ["F", "2i", 0.3947, 0.3582, 0.2182], ["F", "2i", 0.4702, 0.7791, 0.0974]], "relaxed_in": "r²SCAN+rVV10", "starting_structure": "a calculated one from the Open Quantum Materials Database"}, "ground_state": {"method": "r²SCAN+rVV10", "program": "dft", "energy_above_hull_meV_per_atom": 0, "band_gap_eV": 6.39, "magnetic_order": "none"}, "notes_on_the_results": {"notes": ["With 2% less and more volume (steps of 0.02 in ln V), and the shape and atoms relaxed, the pressure changes by +0.55 and −0.44 GPa, which is a bulk modulus of 24.6 GPa. Each 1% of volume changes a by 0.25%, b by 0.27% and c by 0.46%, and the angles too.", "The r²SCAN+rVV10 gap changes by +15 meV when squeezed and by −11 meV when stretched, so dE/d ln V is −0.64 eV and dE/dP is 26.1 meV per GPa.", "The gap stays direct, so the least direct gap has nearly the same slope.", "A slope of under 1 eV in the volume is within the method's error, so even its sign is unsure.", "The remaining notes are on the crystal's structure and ground state.", "The crystal's relaxation began in space group P1 with 15 atoms in the primitive cell, and ended within 0.03 Å of the higher symmetry of space group P-1."]}, "run_times": {"this_property": ["r²SCAN+rVV10 relaxation in a fixed cell, 11 runs (15 atoms, 216 k-points): from 18 s (1 step) to 53 s (6 steps) on 16 vCPUs (Intel Xeon), summing to 7.2 min.", "r²SCAN+rVV10 single point with band energies, 3 runs (15 atoms): from 12 s to 15 s (both of those: 48 k-points, bands at 52 k-points) on 16 vCPUs (Intel Xeon), summing to 40 s.", "Together these used 2.1 vCPU-hours."]}}